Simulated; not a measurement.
{"subject": "Diffusion of Cu along the coincidence interface of Mo(110) with Ta-terminated WC-type TaN(0001)", "series": ["Solutes and the host's own atoms diffusing along the coincidence interface of Mo(110) with Ta-terminated WC-type TaN(0001), in which the moving element changes", "Diffusion of Cu along interfaces of Mo (bcc), in which the liner or cap changes"], "method": "Plane-wave PAW r²SCAN, at a cutoff of 510 eV, with no spin–orbit coupling, zero-point energy, tunnelling or entropy. The periodic cell has 188 sites and one defect, 7.7 Å from its images. Its size is fixed, as are the atoms at its second interface, 13.5 Å away through the Mo and 11.1 Å on the other side. The perfect crystal's cell has 128 sites, and meshes that are about as dense. A learned potential proposed the defect's forms and the hops between them, some of several atoms at once, from 4.5 Å into the Mo, where heights are negative, to 1.0 Å beyond the interface. The guest wasn't tried on the sites of the TaN or inside that, where it may lie lower. An optimiser of ours then relaxed on r²SCAN's forces the forms that might be lowest, and the forms and saddles of the lowest routes, aiming at 0.03 eV/Å, on 3 k-points and with a Gaussian smearing of 0.25 eV. Those runs had no spin. It passed by those of the host's hops that the potential, corrected by the case's DFT results, put about 0.3 eV or more under their route's top. Hops in which atoms pass from site to site in a ring round the cell were left out. Each relaxed hop was traced from end to end, in steps that move no atom by more than about 1 Å, so a short one may have no points but its ends and its top. No frequencies were calculated. Each energy is a single point on 23 k-points, with a search for lower electronic states, extrapolated from a smearing of 0.15 eV. There the program solves a few k-points and interpolates to the rest, and the search's trials take a coarser mesh. The other methods are such single points on r²SCAN's deciding structures, on 23 k-points, scaled to their own volume of Mo: PBEsol (480 eV, lengths × 0.9932) and RPBE (480 eV, lengths × 1.008). Lengths, charges and moments are r²SCAN's. A route is a chain of hops that carries Cu on without end, at least partly along the named direction, and its migration barrier is its highest point over that defect's lowest form. A guest and its vacancy or extra atom travel together, within about half the cell's width, so routes on which they part are left out. Each activation energy counts from the lowest state in its own cell, so where the interface binds the mover it can have a higher one than the crystal and still carry more. An activation energy adds the cost of forming that defect from the lowest state of Cu in the same cell, with the host's atoms taken from or given to the perfect crystal.", "known_errors": "In random cases without a gap, a second search, twice as hard and on another potential, changed the easiest direction's value by 0.03 eV on average (2% of the mean value), and by over 0.1 eV in 4 of 32, and the other direction's by 0.02 eV on average (1% of the mean value), and by over 0.1 eV in 3 of 32. In tests, mostly of metals' grain boundaries, a new search in a cell of about twice the area changed the easiest direction's value by 0.15 eV on average (8% of the mean value), and by over 0.1 eV in 7 of 12, and the other direction's by 0.13 eV on average (6% of the mean value), and by over 0.1 eV in 3 of 11. One ordered boundary or interface at 0 K isn't a real one, which is more disordered and has many routes.", "lab_check": "This sort missed its lab check, of activation energies along wires' interfaces. Differences between liners or caps were off by 0.39 eV, or 128% of their measured size. Real liners and caps are often amorphous, and ours are crystals.", "clean_interface": {"method": "r²SCAN", "surface_cells_of_wire_and_partner": [15, 14], "angle_between_their_shortest_lattice_vectors_deg": 0.4, "wire_strain_percent": 0, "partner_principal_strains_percent": [1.4, -0.7], "wire_thickness_A": 13.5, "partner_thickness_A": 11.0, "wire_atoms_in_a_full_layer": 15, "wire_atoms_added_at_the_interface": 0, "wires_outer_layers": [{"atoms": 15, "spacing_from_the_partners_first_layer_A": 2.37}], "pairs_across_the_interface": {"Mo-N": {"shortest_A": 3.87}, "Mo-Ta": {"shortest_A": 2.72, "within_3.89_A": {"pairs_per_nm2": 53.2, "mean_A": 3.09}}}, "work_of_separation_J_m2": 5.8, "work_of_parting_one_layer_within_the_wire_J_m2": 6.04, "found_by": "learned potentials' searches over translations and the number of the wire's atoms, with the lowest forms relaxed in r²SCAN. The orientation and termination were chosen, and the interface was kept sharp."}, "doubts": ["Some of these results are doubtful; see the notes after them."], "in_the_perfect_crystal": [{"defect": "Cu on a site", "searched": {"PET-MAD": {"starts": 5, "forms": 1}, "r²SCAN": {"forms": 1}}, "forms": [{"form": "A", "Cu": {"neighbours_A": {"Mo": [2.74, 2.74, 2.75, 2.75, 2.75, 2.75, 2.75, 2.75, 3.1, 3.1, 3.1, 3.1, 3.1, 3.1]}, "next_atom_beyond_those_A": 4.45, "Voronoi_volume_A3": 15.7, "from_the_nearest_Mo_site_A": 0.0, "Bader_charge_e": -0.35}, "over_the_lowest_form_eV": {"r²SCAN": 0.0}}], "lowest_form_over_the_lowest_state_of_Cu_here_eV": {"r²SCAN": 0.0, "PBEsol": 0.0, "RPBE": 0.0}}, {"defect": "Cu in place of Mo, with one Mo vacancy", "searched": {"PET-MAD": {"starts": 25, "forms": 7, "paths": 16}, "r²SCAN": {"forms": 2, "paths": 2, "further_tops_looked_at": 1}}, "forms": [{"form": "A", "Cu": {"neighbours_A": {"Mo": [2.71, 2.71, 2.71, 2.76, 2.76, 2.76, 2.85, 3.02, 3.02, 3.02, 3.17, 3.17, 3.17]}, "next_atom_beyond_those_A": 4.34, "Voronoi_volume_A3": 17.2, "from_the_nearest_Mo_site_A": 0.11, "Bader_charge_e": -0.36}, "emptiest_Mo_site_before_it_was_emptied": {"neighbours_A": {"Mo": [2.73, 2.73, 2.73, 2.73, 2.73, 2.73, 2.73, 2.73, 3.15, 3.15, 3.15, 3.15, 3.15, 3.15]}, "next_atom_beyond_those_A": 4.46, "Voronoi_volume_A3": 15.6}, "nearest_atom_to_that_site_now_A": 2.61, "Cu_to_that_A": 2.61, "over_the_lowest_form_eV": {"r²SCAN": 0.0}}, {"form": "B", "Cu": {"neighbours_A": {"Mo": [2.73, 2.73, 2.73, 2.73, 2.74, 2.74, 2.74, 2.75, 3.09, 3.09, 3.09, 3.09, 3.11]}, "next_atom_beyond_those_A": 4.43, "Voronoi_volume_A3": 15.9, "from_the_nearest_Mo_site_A": 0.0, "Bader_charge_e": -0.45}, "emptiest_Mo_site_before_it_was_emptied": {"neighbours_A": {"Mo": [2.73, 2.73, 2.73, 2.73, 2.73, 2.73, 2.73, 2.73, 3.15, 3.15, 3.15, 3.15, 3.15, 3.15]}, "next_atom_beyond_those_A": 4.46, "Voronoi_volume_A3": 15.6}, "nearest_atom_to_that_site_now_A": 2.71, "Cu_to_that_A": 3.15, "over_the_lowest_form_eV": {"r²SCAN": 0.34}}], "lowest_form_over_the_lowest_state_of_Cu_here_eV": {"r²SCAN": 2.88, "PBEsol": 2.83, "RPBE": 2.6}, "main_hops": [{"hop": 1, "between_forms": ["A", "A"], "atoms_that_move_A": [["Cu", 2.5]], "Cu_at_the_top": {"neighbours_A": {"Mo": [2.63, 2.63, 2.63, 2.63, 2.63, 2.63]}, "next_atom_beyond_those_A": 3.38, "Voronoi_volume_A3": 19.0, "Bader_charge_e": -0.27}, "top_over_its_two_ends_eV": {"r²SCAN": [0.58, 0.58]}, "top_over_the_lowest_form_eV": {"r²SCAN": 0.58}}, {"hop": 2, "between_forms": ["A", "B"], "atoms_that_move_A": [["Mo", 2.65]], "Mo_at_the_top": {"neighbours_A": {"Mo": [2.6, 2.61, 2.71, 2.71, 2.71], "Cu": [2.65]}, "next_atom_beyond_those_A": 3.18, "Voronoi_volume_A3": 19.1, "Bader_charge_e": 0.17}, "top_over_its_two_ends_eV": {"r²SCAN": [1.35, 1.01]}, "top_over_the_lowest_form_eV": {"r²SCAN": 1.35}}], "lowest_route_in_any_direction": {"hops_in_a_repeat": 5, "repeat_A": 2.74, "highest_hop": 2, "migration_barrier_eV": {"r²SCAN": 1.35, "PBEsol": 1.23, "RPBE": 1.21}}}, {"defect": "Cu as an interstitial, or on a site beside an interstitial Mo atom", "searched": {"PET-MAD": {"starts": 68, "forms": 6, "paths": 140}, "r²SCAN": {"forms": 2, "paths": 14, "further_tops_looked_at": 5}}, "forms": [{"form": "A", "Cu": {"neighbours_A": {"Mo": [2.21, 2.22, 2.22, 2.22, 2.8, 2.82, 2.82, 2.83]}, "next_atom_beyond_those_A": 3.63, "Voronoi_volume_A3": 12.6, "from_the_nearest_Mo_site_A": 1.75, "Bader_charge_e": -0.69}, "over_the_lowest_form_eV": {"r²SCAN": 0.0}}], "lowest_form_over_the_lowest_state_of_Cu_here_eV": {"r²SCAN": 5.48, "PBEsol": 5.53, "RPBE": 5.32}, "main_hops": [{"hop": 1, "between_forms": ["A", "A"], "atoms_that_move_A": [["Cu", 2.75]], "Cu_at_the_top": {"neighbours_A": {"Mo": [2.18, 2.18, 2.24, 2.44, 2.45]}, "next_atom_beyond_those_A": 2.82, "Voronoi_volume_A3": 12.8, "Bader_charge_e": -0.7}, "top_over_its_two_ends_eV": {"r²SCAN": [0.12, 0.12]}, "top_over_the_lowest_form_eV": {"r²SCAN": 0.12}}], "lowest_route_in_any_direction": {"hops_in_a_repeat": 2, "repeat_A": 2.74, "highest_hop": 1, "migration_barrier_eV": {"r²SCAN": 0.12, "PBEsol": 0.12, "RPBE": 0.11}}}], "at_the_interface": [{"defect": "Cu on a site", "searched": {"PET-MAD": {"starts": 46, "forms": 30}, "r²SCAN": {"forms": 6}}, "forms": [{"form": "A", "Cu": {"height_A": -1.19, "neighbours_A": {"Mo": [2.69, 2.69, 2.71, 2.71, 2.79, 2.81, 3.05, 3.08, 3.09, 3.23], "Ta": [2.72, 2.97, 3.05]}, "next_atom_beyond_those_A": 4.05, "Voronoi_volume_A3": 16.0, "from_the_nearest_Mo_site_A": 0.07, "Bader_charge_e": -0.46}, "over_the_lowest_form_eV": {"r²SCAN": 0.0}}, {"form": "B", "Cu": {"height_A": -1.2, "neighbours_A": {"Mo": [2.69, 2.69, 2.72, 2.73, 2.78, 2.8, 3.03, 3.08, 3.1, 3.19], "Ta": [2.72, 2.92, 3.11]}, "next_atom_beyond_those_A": 3.95, "Voronoi_volume_A3": 16.0, "from_the_nearest_Mo_site_A": 0.11, "Bader_charge_e": -0.46}, "over_the_lowest_form_eV": {"r²SCAN": 0.08}}], "lowest_form_over_the_lowest_state_of_Cu_here_eV": {"r²SCAN": 0.0, "PBEsol": 0.0, "RPBE": 0.0}}, {"defect": "Cu in place of Mo, with one Mo vacancy", "searched": {"PET-MAD": {"starts": 332, "forms": 304, "paths": 664}, "r²SCAN": {"forms": 54, "paths": 40, "further_tops_looked_at": 30}}, "forms": [{"form": "A", "Cu": {"height_A": -1.16, "neighbours_A": {"Mo": [2.67, 2.7, 2.71, 2.72, 2.84, 3.05, 3.08, 3.14, 3.33], "Ta": [2.69, 2.88, 3.03]}, "next_atom_beyond_those_A": 3.79, "Voronoi_volume_A3": 17.4, "from_the_nearest_Mo_site_A": 0.14, "Bader_charge_e": -0.56}, "emptiest_Mo_site_before_it_was_emptied": {"height_A": -1.21, "neighbours_A": {"Mo": [2.69, 2.71, 2.73, 2.74, 2.75, 2.75, 3.13, 3.16, 3.19, 3.23], "Ta": [2.77, 2.93, 3.28]}, "next_atom_beyond_those_A": 3.66, "Voronoi_volume_A3": 16.5}, "nearest_atom_to_that_site_now_A": 2.49, "Cu_to_that_A": 2.8, "over_the_lowest_form_eV": {"r²SCAN": 0.0}}, {"form": "B", "Cu": {"height_A": -1.16, "neighbours_A": {"Mo": [2.69, 2.7, 2.72, 2.72, 2.85, 3.05, 3.05, 3.17, 3.32], "Ta": [2.69, 2.84, 3.09]}, "next_atom_beyond_those_A": 3.8, "Voronoi_volume_A3": 17.5, "from_the_nearest_Mo_site_A": 0.21, "Bader_charge_e": -0.55}, "emptiest_Mo_site_before_it_was_emptied": {"height_A": -1.23, "neighbours_A": {"Mo": [2.67, 2.69, 2.69, 2.72, 2.74, 2.76, 3.13, 3.14, 3.19, 3.22], "Ta": [2.76, 3.04, 3.13]}, "next_atom_beyond_those_A": 3.89, "Voronoi_volume_A3": 16.3}, "nearest_atom_to_that_site_now_A": 2.6, "Cu_to_that_A": 2.79, "over_the_lowest_form_eV": {"r²SCAN": 0.02}}, {"form": "C", "Cu": {"height_A": -1.25, "neighbours_A": {"Mo": [2.69, 2.69, 2.69, 2.73, 2.77, 3.02, 3.02, 3.1, 3.14], "Ta": [2.72, 3.0, 3.14]}, "next_atom_beyond_those_A": 4.0, "Voronoi_volume_A3": 17.4, "from_the_nearest_Mo_site_A": 0.16, "Bader_charge_e": -0.48}, "emptiest_Mo_site_before_it_was_emptied": {"height_A": -3.41, "neighbours_A": {"Mo": [2.67, 2.72, 2.73, 2.73, 2.73, 2.74, 2.74, 2.77, 3.13, 3.14, 3.15, 3.15, 3.15, 3.17]}, "next_atom_beyond_those_A": 4.37, "Voronoi_volume_A3": 15.6}, "nearest_atom_to_that_site_now_A": 2.57, "Cu_to_that_A": 2.67, "over_the_lowest_form_eV": {"r²SCAN": 0.29}}, {"form": "D", "Cu": {"height_A": -3.32, "neighbours_A": {"Mo": [2.69, 2.7, 2.74, 2.74, 2.75, 2.76, 2.84, 2.97, 3.0, 3.02, 3.14, 3.18, 3.21]}, "next_atom_beyond_those_A": 4.33, "Voronoi_volume_A3": 17.0, "from_the_nearest_Mo_site_A": 0.11, "Bader_charge_e": -0.38}, "emptiest_Mo_site_before_it_was_emptied": {"height_A": -1.18, "neighbours_A": {"Mo": [2.67, 2.71, 2.74, 2.74, 2.75, 2.77, 3.11, 3.12, 3.18, 3.19], "Ta": [2.73, 2.89, 3.21]}, "next_atom_beyond_those_A": 3.79, "Voronoi_volume_A3": 16.2}, "nearest_atom_to_that_site_now_A": 2.52, "Cu_to_that_A": 2.7, "over_the_lowest_form_eV": {"r²SCAN": 0.41}}, {"form": "E", "Cu": {"height_A": -1.15, "neighbours_A": {"Mo": [2.67, 2.75, 2.75, 2.75, 2.92, 2.93, 3.04, 3.06, 3.19], "Ta": [2.76, 2.76, 3.22]}, "next_atom_beyond_those_A": 3.59, "Voronoi_volume_A3": 17.6, "from_the_nearest_Mo_site_A": 0.13, "Bader_charge_e": -0.45}, "emptiest_Mo_site_before_it_was_emptied": {"height_A": -1.14, "neighbours_A": {"Mo": [2.73, 2.74, 2.74, 2.75, 2.78, 2.78, 3.08, 3.09, 3.17, 3.17], "Ta": [2.75, 2.78, 3.37, 3.4]}, "next_atom_beyond_those_A": 3.89, "Voronoi_volume_A3": 16.2}, "nearest_atom_to_that_site_now_A": 2.63, "Cu_to_that_A": 2.66, "over_the_lowest_form_eV": {"r²SCAN": 0.71}}, {"form": "F", "Cu": {"height_A": -1.16, "neighbours_A": {"Mo": [2.71, 2.73, 2.73, 2.76, 2.82, 2.96, 3.0, 3.1, 3.14], "Ta": [2.76, 2.77, 3.38, 3.43]}, "next_atom_beyond_those_A": 3.91, "Voronoi_volume_A3": 17.5, "from_the_nearest_Mo_site_A": 0.03, "Bader_charge_e": -0.45}, "emptiest_Mo_site_before_it_was_emptied": {"height_A": -1.14, "neighbours_A": {"Mo": [2.71, 2.72, 2.75, 2.75, 2.77, 2.78, 3.08, 3.09, 3.16, 3.18], "Ta": [2.77, 2.77, 3.33, 3.45]}, "next_atom_beyond_those_A": 3.88, "Voronoi_volume_A3": 16.2}, "nearest_atom_to_that_site_now_A": 2.64, "Cu_to_that_A": 2.79, "over_the_lowest_form_eV": {"r²SCAN": 0.76}}, {"form": "G", "Cu": {"height_A": -1.19, "neighbours_A": {"Mo": [2.68, 2.71, 2.71, 2.76, 2.77, 2.78, 2.96, 3.06, 3.07], "Ta": [2.74, 2.79, 3.34]}, "next_atom_beyond_those_A": 3.61, "Voronoi_volume_A3": 16.2, "from_the_nearest_Mo_site_A": 0.11, "Bader_charge_e": -0.57}, "emptiest_Mo_site_before_it_was_emptied": {"height_A": -1.15, "neighbours_A": {"Mo": [2.69, 2.72, 2.74, 2.75, 2.77, 2.78, 3.09, 3.14, 3.15, 3.19], "Ta": [2.72, 2.83, 3.26]}, "next_atom_beyond_those_A": 3.62, "Voronoi_volume_A3": 16.2}, "nearest_atom_to_that_site_now_A": 2.49, "Cu_to_that_A": 3.07, "over_the_lowest_form_eV": {"r²SCAN": 0.85}}, {"form": "H", "Cu": {"height_A": -3.45, "neighbours_A": {"Mo": [2.67, 2.68, 2.72, 2.73, 2.74, 2.76, 2.76, 2.77, 3.03, 3.04, 3.09, 3.09, 3.15]}, "next_atom_beyond_those_A": 4.35, "Voronoi_volume_A3": 15.6, "from_the_nearest_Mo_site_A": 0.1, "Bader_charge_e": -0.46}, "emptiest_Mo_site_before_it_was_emptied": {"height_A": -1.21, "neighbours_A": {"Mo": [2.69, 2.71, 2.73, 2.74, 2.75, 2.75, 3.13, 3.16, 3.19, 3.23], "Ta": [2.77, 2.93, 3.28]}, "next_atom_beyond_those_A": 3.66, "Voronoi_volume_A3": 16.5}, "nearest_atom_to_that_site_now_A": 2.45, "Cu_to_that_A": 3.12, "over_the_lowest_form_eV": {"r²SCAN": 0.91}}], "lowest_form_over_the_lowest_state_of_Cu_here_eV": {"r²SCAN": 2.68, "PBEsol": 2.71, "RPBE": 2.46}, "main_hops": [{"hop": 1, "between_forms": ["C", "D"], "atoms_that_move_A": [["Cu", 2.6]], "Cu_at_the_top": {"height_A": -2.31, "neighbours_A": {"Mo": [2.59, 2.62, 2.62, 2.64, 2.66, 2.68]}, "next_atom_beyond_those_A": 3.3, "Voronoi_volume_A3": 18.9, "Bader_charge_e": -0.31}, "top_over_its_two_ends_eV": {"r²SCAN": [0.71, 0.59]}, "top_over_the_lowest_form_eV": {"r²SCAN": 1.0}}, {"hop": 2, "between_forms": ["F", "E"], "atoms_that_move_A": [["Cu", 2.67]], "Cu_at_the_top": {"height_A": -1.07, "neighbours_A": {"Mo": [2.57, 2.59, 2.7, 2.72], "Ta": [2.66, 2.73]}, "next_atom_beyond_those_A": 3.29, "Voronoi_volume_A3": 19.3, "Bader_charge_e": -0.38}, "top_over_its_two_ends_eV": {"r²SCAN": [0.6, 0.65]}, "top_over_the_lowest_form_eV": {"r²SCAN": 1.37}}, {"hop": 3, "between_forms": ["one that isn't listed", "one that isn't listed"], "atoms_that_move_A": [["Mo", 2.58]], "Mo_at_the_top": {"height_A": -3.31, "neighbours_A": {"Mo": [2.55, 2.62, 2.72, 2.74, 2.75], "Cu": [2.67]}, "next_atom_beyond_those_A": 3.11, "Voronoi_volume_A3": 19.1, "Bader_charge_e": 0.15}, "top_over_the_lowest_form_eV": {"r²SCAN": 1.4}}, {"hop": 4, "between_forms": ["one that isn't listed", "one that isn't listed"], "atoms_that_move_A": [["Mo", 2.6]], "Mo_at_the_top": {"height_A": -1.19, "neighbours_A": {"Mo": [2.54, 2.56, 2.82, 3.04], "Ta": [2.62, 3.13], "Cu": [2.73]}, "next_atom_beyond_those_A": 3.2, "Voronoi_volume_A3": 19.3, "Bader_charge_e": 0.01}, "top_over_the_lowest_form_eV": {"r²SCAN": 1.44}}, {"hop": 5, "between_forms": ["one that isn't listed", "one that isn't listed"], "atoms_that_move_A": [["Mo", 2.57]], "Mo_at_the_top": {"height_A": -2.55, "neighbours_A": {"Mo": [2.6, 2.64, 2.66, 2.7, 2.8, 3.07, 3.21, 3.22], "Cu": [2.6]}, "next_atom_beyond_those_A": 3.36, "Voronoi_volume_A3": 18.6, "Bader_charge_e": 0.16}, "top_over_the_lowest_form_eV": {"r²SCAN": 1.45}}, {"hop": 6, "between_forms": ["H", "D"], "atoms_that_move_A": [["Mo", 2.55]], "Mo_at_the_top": {"height_A": -1.2, "neighbours_A": {"Mo": [2.54, 2.63, 2.66, 2.99], "Ta": [2.63, 3.07], "Cu": [2.76]}, "next_atom_beyond_those_A": 3.32, "Voronoi_volume_A3": 19.3, "Bader_charge_e": -0.01}, "top_over_its_two_ends_eV": {"r²SCAN": [0.57, 1.07]}, "top_over_the_lowest_form_eV": {"r²SCAN": 1.48}}, {"hop": 7, "between_forms": ["G", "F"], "atoms_that_move_A": [["Mo", 2.62]], "Mo_at_the_top": {"height_A": -1.2, "neighbours_A": {"Mo": [2.55, 2.71, 2.78, 2.88, 3.21], "Cu": [2.65], "Ta": [2.8, 2.82, 3.18]}, "next_atom_beyond_those_A": 3.55, "Voronoi_volume_A3": 19.1, "Bader_charge_e": -0.02}, "top_over_its_two_ends_eV": {"r²SCAN": [0.83, 0.91]}, "top_over_the_lowest_form_eV": {"r²SCAN": 1.67}}], "lowest_route_along_[-111]": {"hops_in_a_repeat": 33, "repeat_A": {"[-111]": 13.64, "[1-12]": 7.72}, "highest_hop": 7, "migration_barrier_eV": {"r²SCAN": 1.67, "PBEsol": 1.51, "RPBE": 1.46}}, "lowest_route_along_[1-12]": {"hops_in_a_repeat": 20, "repeat_A": {"[-111]": 0.0, "[1-12]": 7.72}, "highest_hop": 6, "migration_barrier_eV": {"r²SCAN": 1.48, "PBEsol": 1.38, "RPBE": 1.35}}}, {"defect": "Cu as an interstitial, or on a site beside an interstitial Mo atom", "searched": {"PET-MAD": {"starts": 332, "forms": 69, "paths": 476}, "r²SCAN": {"forms": 16, "paths": 11, "further_tops_looked_at": 30}}, "forms": [{"form": "A", "Cu": {"height_A": -0.36, "neighbours_A": {"Mo": [2.25, 2.27, 2.47, 2.48], "Ta": [2.33, 2.35]}, "next_atom_beyond_those_A": 2.91, "Voronoi_volume_A3": 12.2, "from_the_nearest_Mo_site_A": 1.79, "Bader_charge_e": -1.17}, "over_the_lowest_form_eV": {"r²SCAN": 0.0}}, {"form": "B", "Cu": {"height_A": -0.38, "neighbours_A": {"Mo": [2.24, 2.28, 2.45, 2.5], "Ta": [2.33, 2.36]}, "next_atom_beyond_those_A": 2.91, "Voronoi_volume_A3": 12.3, "from_the_nearest_Mo_site_A": 1.67, "Bader_charge_e": -1.15}, "over_the_lowest_form_eV": {"r²SCAN": 0.04}}, {"form": "C", "Cu": {"height_A": -0.38, "neighbours_A": {"Mo": [2.25, 2.26, 2.44, 2.51], "Ta": [2.31, 2.38]}, "next_atom_beyond_those_A": 2.95, "Voronoi_volume_A3": 12.3, "from_the_nearest_Mo_site_A": 1.71, "Bader_charge_e": -1.16}, "over_the_lowest_form_eV": {"r²SCAN": 0.07}}, {"form": "D", "Cu": {"height_A": -0.42, "neighbours_A": {"Mo": [2.23, 2.29, 2.42, 2.52], "Ta": [2.32, 2.41]}, "next_atom_beyond_those_A": 2.92, "Voronoi_volume_A3": 12.4, "from_the_nearest_Mo_site_A": 1.57, "Bader_charge_e": -1.12}, "over_the_lowest_form_eV": {"r²SCAN": 0.19}}, {"form": "E", "Cu": {"height_A": -0.45, "neighbours_A": {"Mo": [2.23, 2.28, 2.38, 2.55], "Ta": [2.29, 2.46]}, "next_atom_beyond_those_A": 2.95, "Voronoi_volume_A3": 12.4, "from_the_nearest_Mo_site_A": 1.5, "Bader_charge_e": -1.11}, "over_the_lowest_form_eV": {"r²SCAN": 0.54}}, {"form": "F", "Cu": {"height_A": -0.53, "neighbours_A": {"Mo": [2.21, 2.3, 2.31], "Ta": [2.27]}, "next_atom_beyond_those_A": 2.56, "Voronoi_volume_A3": 12.6, "from_the_nearest_Mo_site_A": 1.33, "Bader_charge_e": -1.01}, "host_atoms_well_off_their_sites": 1, "over_the_lowest_form_eV": {"r²SCAN": 2.07}}], "lowest_form_over_the_lowest_state_of_Cu_here_eV": {"r²SCAN": 2.79, "PBEsol": 2.88, "RPBE": 2.84}, "main_hops": [{"hop": 1, "between_forms": ["A", "B"], "atoms_that_move_A": [["Cu", 2.85]], "Cu_at_the_top": {"height_A": -1.66, "neighbours_A": {"Mo": [2.2, 2.2, 2.38, 2.45, 2.62]}, "next_atom_beyond_those_A": 2.82, "Voronoi_volume_A3": 13.6, "Bader_charge_e": -0.71}, "top_over_its_two_ends_eV": {"r²SCAN": [2.11, 2.07]}, "top_over_the_lowest_form_eV": {"r²SCAN": 2.11}}, {"hop": 2, "between_forms": ["A", "C"], "atoms_that_move_A": [["Cu", 2.86]], "Cu_at_the_top": {"height_A": -1.67, "neighbours_A": {"Mo": [2.2, 2.2, 2.39, 2.42]}, "next_atom_beyond_those_A": 2.71, "Voronoi_volume_A3": 13.6, "Bader_charge_e": -0.71}, "top_over_its_two_ends_eV": {"r²SCAN": [2.13, 2.06]}, "top_over_the_lowest_form_eV": {"r²SCAN": 2.13}}, {"hop": 3, "between_forms": ["B", "D"], "atoms_that_move_A": [["Cu", 2.85]], "Cu_at_the_top": {"height_A": -1.6, "neighbours_A": {"Mo": [2.2, 2.2, 2.38, 2.51, 2.53]}, "next_atom_beyond_those_A": 2.81, "Voronoi_volume_A3": 13.7, "Bader_charge_e": -0.69}, "top_over_its_two_ends_eV": {"r²SCAN": [2.15, 2.0]}, "top_over_the_lowest_form_eV": {"r²SCAN": 2.19}}, {"hop": 4, "between_forms": ["F", "one that isn't listed"], "atoms_that_move_A": [["Cu", 1.39], ["Mo", 1.2], ["Mo", 0.86]], "Cu_at_the_top": {"height_A": -0.59, "neighbours_A": {"Mo": [2.17, 2.24, 2.26], "Ta": [2.33]}, "next_atom_beyond_those_A": 2.6, "Voronoi_volume_A3": 13.0, "Bader_charge_e": -0.9}, "top_over_the_lowest_form_eV": {"r²SCAN": 2.35}}, {"hop": 5, "between_forms": ["one that isn't listed", "one that isn't listed"], "atoms_that_move_A": [["Cu", 1.44], ["Mo", 1.27], ["Mo", 0.98], ["Mo", 0.88]], "Cu_at_the_top": {"height_A": -0.57, "neighbours_A": {"Mo": [2.19, 2.23, 2.25], "Ta": [2.32]}, "next_atom_beyond_those_A": 2.63, "Voronoi_volume_A3": 13.0, "Bader_charge_e": -0.98}, "top_over_the_lowest_form_eV": {"r²SCAN": 2.36}}, {"hop": 6, "between_forms": ["F", "E"], "atoms_that_move_A": [["Cu", 2.87], ["Mo", 0.9]], "Cu_at_the_top": {"height_A": -0.64, "neighbours_A": {"Mo": [2.18, 2.36, 2.42, 2.49, 2.81], "Ta": [2.3, 2.75, 2.83]}, "next_atom_beyond_those_A": 3.58, "Voronoi_volume_A3": 13.1, "Bader_charge_e": -0.94}, "top_over_its_two_ends_eV": {"r²SCAN": [0.31, 1.84]}, "top_over_the_lowest_form_eV": {"r²SCAN": 2.38}}], "lowest_route_along_[-111]": {"hops_in_a_repeat": 6, "repeat_A": {"[-111]": 13.64, "[1-12]": 0.0}, "highest_hop": 6, "migration_barrier_eV": {"r²SCAN": 2.38, "PBEsol": 2.36, "RPBE": 2.22}}, "lowest_route_along_[1-12]": {"hops_in_a_repeat": 4, "repeat_A": {"[-111]": 0.0, "[1-12]": 7.72}, "highest_hop": 3, "migration_barrier_eV": {"r²SCAN": 2.19, "PBEsol": 2.17, "RPBE": 2.0}}}], "result": {"in the perfect crystal": {"carried_in_r²SCAN_by": "Cu in place of Mo, with one Mo vacancy", "activation_energy_eV": {"r²SCAN": 4.23, "PBEsol": 4.06, "RPBE": 3.81}}, "along [-111]": {"carried_in_r²SCAN_by": "Cu in place of Mo, with one Mo vacancy", "activation_energy_eV": {"r²SCAN": 4.35, "PBEsol": 4.22, "RPBE": 3.92}}, "along [1-12]": {"carried_in_r²SCAN_by": "Cu in place of Mo, with one Mo vacancy", "activation_energy_eV": {"r²SCAN": 4.16, "PBEsol": 4.08, "RPBE": 3.8}}, "segregation_energy_eV_negative_if_bound": {"r²SCAN": -0.36, "PBEsol": -0.35, "RPBE": -0.33}, "easiest_top_over_the_lowest_state_in_the_perfect_crystal_eV": {"r²SCAN": 3.8, "PBEsol": 3.73, "RPBE": 3.47}, "easiest_direction_less_the_perfect_crystal_eV": {"r²SCAN": -0.08, "PBEsol": 0.03, "RPBE": 0.0}, "agreement": "In r²SCAN the activation energy is lower along the interface. In PBEsol and RPBE the difference is within 0.05 eV of zero. They span 0.11 eV, or 138% of the largest.", "with_the_segregation_energy_counted": {"about": "That difference plus the segregation energy is the change in the activation energy of the flux of Cu, while it's dilute and in equilibrium with the perfect crystal. A strongly bound one soon fills its sites, and then gains less.", "easiest_direction_less_the_perfect_crystal_eV": {"r²SCAN": -0.43, "PBEsol": -0.33, "RPBE": -0.33}, "agreement": "The methods agree on the sign. In r²SCAN, PBEsol and RPBE that flux has a lower activation energy along the interface. They span 0.10 eV, or 23% of the largest."}, "log10_rates": {"about": "The common logarithm of (kT/h) exp(−E/kT), per second, with that activation energy as E. The prefactor is assumed, and entropies and correlation are left out, so it may be off by a few powers of ten.", "at_100_C": {"easiest direction": {"r²SCAN": -43.3, "PBEsol": -42.2, "RPBE": -38.4, "spread": 4.9}, "perfect crystal": {"r²SCAN": -44.2, "PBEsol": -41.9, "RPBE": -38.6, "spread": 5.6}}, "at_400_C": {"easiest direction": {"r²SCAN": -18.0, "PBEsol": -17.4, "RPBE": -15.3, "spread": 2.7}, "perfect crystal": {"r²SCAN": -18.5, "PBEsol": -17.2, "RPBE": -15.4, "spread": 3.1}}}}, "structures": {"of": "Cu in place of Mo, with one Mo vacancy, at the interface, relaxed in r²SCAN", "cell_A": [[0.0, 7.7175, 0.0], [-13.6428, 0.0, 0.0], [-0.8689, -1.413, 24.5561]], "interface_at_z_A": 12.28, "symbols": "N N N N N N N N N N N N N N Ta Ta Ta Ta Ta Ta Ta Ta Ta Ta Ta Ta Ta Ta Mo Mo Mo Mo Mo Mo Mo Mo Mo Mo Mo Mo Mo Mo Mo Ta Ta Ta Ta Ta Ta Ta Ta Ta Ta Ta Ta Ta Ta N N N N N N N N N N N N N N Ta Ta Ta Ta Ta Ta Ta Ta Ta Ta Ta Ta Ta Ta N N N N N N N N N N N N N N Ta Ta Ta Ta Ta Ta Ta Ta Ta Ta Ta Ta Ta Ta Mo Mo Mo Mo Mo Mo Mo Mo Mo Mo Mo Mo Mo Mo Mo Mo Mo Mo Mo Mo Mo Mo Mo Mo Mo Mo Mo Mo Mo Mo Mo Mo Mo Mo Mo Mo Mo Mo Mo Mo Mo Mo Mo Mo Mo Mo Mo Mo Mo Mo Mo Mo Mo Mo Mo Mo Mo Mo Mo Mo Mo Mo Mo Mo Mo Mo Mo Mo Mo Mo Mo Mo Mo Cu", "lowest_form_A": [[12.66, -4.96, 20.65], [9.75, -4.38, 20.65], [6.84, -3.89, 20.66], [3.92, -3.42, 20.68], [0.98, -2.83, 20.67], [11.69, -2.18, 20.65], [8.79, -1.64, 20.65], [5.87, -8.88, 20.66], [2.94, -8.38, 20.68], [0.0, -7.75, 20.65], [10.72, -7.13, 20.65], [7.82, -6.62, 20.65], [4.9, -6.15, 20.67], [1.96, -5.61, 20.68], [12.35, -6.58, 22.11], [9.42, -5.96, 22.14], [6.52, -5.57, 22.13], [3.61, -5.16, 22.14], [0.66, -4.51, 22.12], [11.37, -3.78, 22.12], [8.45, -3.24, 22.14], [5.56, -2.87, 22.14], [2.63, -2.4, 22.14], [-0.32, -1.69, 22.12], [10.4, -8.71, 22.13], [7.48, -8.26, 22.13], [4.59, -7.88, 22.14], [1.64, -7.33, 22.13], [1.03, -1.68, 24.53], [0.11, -6.86, 24.51], [-0.8, -4.3, 24.51], [3.75, -1.59, 24.49], [2.85, -6.74, 24.52], [1.95, -4.21, 24.54], [6.5, -1.71, 24.45], [5.58, -6.8, 24.46], [4.66, -4.19, 24.46], [9.23, -1.82, 24.5], [8.32, -6.94, 24.47], [7.41, -4.33, 24.46], [11.92, -1.76, 24.55], [11.88, -5.52, 0.0], [10.12, -4.39, 24.54], [12.38, -6.65, 13.36], [9.44, -5.96, 13.41], [6.52, -5.52, 13.46], [3.61, -5.13, 13.45], [0.69, -4.58, 13.47], [11.39, -3.83, 13.48], [8.45, -3.22, 13.45], [5.55, -2.82, 13.46], [2.65, -2.41, 13.45], [-0.32, -1.76, 13.47], [10.41, -1.04, 13.45], [7.49, -8.22, 13.45], [4.58, -7.84, 13.45], [1.65, -7.37, 13.43], [12.67, -5.01, 14.9], [9.76, -4.39, 14.92], [6.85, -3.88, 14.93], [3.93, -3.4, 14.92], [1.0, -2.86, 14.92], [11.7, -2.21, 14.94], [8.79, -1.63, 14.93], [5.87, -1.15, 14.93], [2.94, -8.38, 14.91], [0.01, -7.79, 14.91], [10.76, -7.14, 14.9], [7.82, -6.61, 14.92], [4.9, -6.14, 14.93], [1.98, -5.62, 14.92], [12.36, -6.65, 16.32], [9.44, -6.07, 16.33], [6.52, -5.54, 16.35], [3.59, -5.04, 16.35], [0.67, -4.48, 16.34], [11.38, -3.88, 16.34], [8.46, -3.32, 16.35], [5.54, -2.81, 16.35], [2.62, -2.28, 16.34], [-0.31, -1.7, 16.34], [10.41, -1.11, 16.34], [7.49, -8.29, 16.34], [4.57, -7.78, 16.35], [1.64, -7.24, 16.34], [12.68, -5.0, 17.78], [9.76, -4.42, 17.78], [6.84, -3.89, 17.79], [3.92, -3.38, 17.8], [0.99, -2.82, 17.79], [11.71, -2.22, 17.79], [8.79, -1.66, 17.79], [5.87, -1.15, 17.79], [2.94, -8.34, 17.79], [0.01, -7.76, 17.78], [10.74, -7.17, 17.78], [7.82, -6.64, 17.79], [4.89, -6.13, 17.8], [1.96, -5.58, 17.79], [12.35, -6.64, 19.22], [9.43, -6.07, 19.23], [6.51, -5.55, 19.24], [3.59, -5.04, 19.24], [0.66, -4.46, 19.24], [11.38, -3.87, 19.23], [8.46, -3.32, 19.23], [5.54, -2.81, 19.24], [2.61, -2.28, 19.24], [-0.31, -1.69, 19.23], [10.4, -8.82, 19.23], [7.48, -8.29, 19.24], [4.56, -7.79, 19.24], [1.64, -7.24, 19.24], [0.98, -1.57, 2.23], [0.08, -6.73, 2.22], [12.81, -4.17, 2.21], [3.72, -1.55, 2.18], [2.8, -6.7, 2.19], [1.89, -4.13, 2.21], [6.44, -1.56, 2.14], [5.54, -6.7, 2.16], [4.63, -4.13, 2.17], [9.16, -1.59, 2.16], [8.25, -6.73, 2.15], [7.35, -4.15, 2.14], [11.9, -1.6, 2.2], [10.98, -6.75, 2.19], [10.07, -4.17, 2.17], [0.07, -2.86, 4.43], [12.8, -0.29, 4.43], [11.88, -5.44, 4.42], [2.8, -2.85, 4.42], [1.9, -0.28, 4.42], [0.98, -5.43, 4.43], [5.52, -2.85, 4.41], [4.62, -0.28, 4.41], [3.71, -5.42, 4.42], [8.24, -2.87, 4.39], [7.34, -0.29, 4.4], [6.43, -5.43, 4.4], [10.97, -2.87, 4.41], [10.07, -0.3, 4.41], [9.15, -5.44, 4.4], [12.8, -4.14, 6.64], [11.89, -1.57, 6.65], [10.97, -6.72, 6.65], [1.88, -4.14, 6.67], [0.97, -1.56, 6.67], [0.06, -6.72, 6.66], [4.61, -4.13, 6.67], [3.69, -1.56, 6.68], [2.79, -6.7, 6.67], [7.35, -4.16, 6.67], [6.43, -1.57, 6.66], [5.52, -6.71, 6.66], [10.07, -4.15, 6.65], [9.15, -1.58, 6.64], [8.24, -6.72, 6.65], [11.9, -5.45, 8.87], [10.98, -2.89, 8.84], [10.06, -8.06, 8.85], [0.95, -5.38, 8.89], [0.06, -2.82, 8.85], [12.76, -7.98, 8.91], [3.69, -5.39, 8.91], [2.79, -2.8, 8.91], [1.85, -7.92, 8.91], [6.43, -5.43, 8.9], [5.52, -2.85, 8.91], [4.61, -7.97, 8.92], [9.18, -5.5, 8.9], [8.25, -2.89, 8.89], [7.33, -8.02, 8.89], [10.1, -4.3, 11.05], [9.19, -1.68, 11.06], [12.82, -4.14, 11.08], [11.89, -1.71, 11.06], [2.73, -6.54, 11.1], [1.86, -3.96, 11.09], [0.94, -1.33, 11.08], [5.52, -6.69, 11.14], [4.61, -4.07, 11.14], [3.68, -1.44, 11.13], [8.25, -6.84, 11.08], [7.38, -4.22, 11.12], [6.45, -1.61, 11.13], [10.92, -6.89, 11.12]], "top_of_the_easiest_route_A": [[12.66, -4.96, 20.65], [9.75, -4.38, 20.65], [6.84, -3.89, 20.66], [3.92, -3.42, 20.68], [0.98, -2.83, 20.67], [11.69, -2.18, 20.65], [8.79, -1.64, 20.65], [5.87, -8.88, 20.66], [2.94, -8.38, 20.68], [0.0, -7.75, 20.65], [10.72, -7.13, 20.65], [7.82, -6.62, 20.65], [4.9, -6.15, 20.67], [1.96, -5.61, 20.68], [12.35, -6.58, 22.11], [9.42, -5.96, 22.14], [6.52, -5.57, 22.13], [3.61, -5.16, 22.14], [0.66, -4.51, 22.12], [11.37, -3.78, 22.12], [8.45, -3.24, 22.14], [5.56, -2.87, 22.14], [2.63, -2.4, 22.14], [-0.32, -1.69, 22.12], [10.4, -8.71, 22.13], [7.48, -8.26, 22.13], [4.59, -7.88, 22.14], [1.64, -7.33, 22.13], [1.03, -1.68, 24.53], [0.11, -6.86, 24.51], [-0.8, -4.3, 24.51], [3.75, -1.59, 24.49], [2.85, -6.74, 24.52], [1.95, -4.21, 24.54], [6.5, -1.71, 24.45], [5.58, -6.8, 24.46], [4.66, -4.19, 24.46], [9.23, -1.82, 24.5], [8.32, -6.94, 24.47], [7.41, -4.33, 24.46], [11.92, -1.76, 24.55], [11.88, -5.52, 0.0], [10.12, -4.39, 24.54], [12.41, -6.68, 13.4], [9.44, -5.98, 13.44], [6.49, -5.53, 13.44], [3.57, -5.15, 13.41], [0.68, -4.56, 13.49], [11.39, -3.86, 13.46], [8.45, -3.22, 13.44], [5.53, -2.84, 13.44], [2.64, -2.39, 13.45], [-0.31, -1.79, 13.49], [10.41, -1.04, 13.46], [7.48, -8.22, 13.44], [4.58, -7.85, 13.46], [1.69, -7.37, 13.46], [12.68, -5.01, 14.92], [9.75, -4.4, 14.93], [6.84, -3.88, 14.92], [3.92, -3.42, 14.92], [1.0, -2.86, 14.93], [11.7, -2.22, 14.94], [8.79, -1.64, 14.93], [5.87, -1.15, 14.93], [2.96, -8.4, 14.93], [0.03, -7.81, 14.92], [10.75, -7.15, 14.91], [7.82, -6.62, 14.92], [4.89, -6.14, 14.92], [1.96, -5.63, 14.92], [12.36, -6.66, 16.33], [9.44, -6.08, 16.34], [6.51, -5.55, 16.34], [3.59, -5.05, 16.34], [0.67, -4.49, 16.36], [11.38, -3.88, 16.35], [8.46, -3.32, 16.34], [5.54, -2.81, 16.34], [2.62, -2.3, 16.35], [-0.31, -1.71, 16.35], [10.41, -1.12, 16.34], [7.49, -8.29, 16.34], [4.57, -7.79, 16.35], [1.64, -7.25, 16.35], [12.68, -5.0, 17.79], [9.76, -4.42, 17.79], [6.84, -3.9, 17.79], [3.92, -3.38, 17.8], [0.99, -2.82, 17.8], [11.7, -2.23, 17.79], [8.78, -1.67, 17.79], [5.86, -1.16, 17.79], [2.94, -8.35, 17.8], [0.01, -7.77, 17.79], [10.73, -7.18, 17.78], [7.81, -6.64, 17.79], [4.89, -6.13, 17.79], [1.97, -5.59, 17.8], [12.35, -6.64, 19.23], [9.43, -6.07, 19.23], [6.51, -5.55, 19.24], [3.59, -5.04, 19.24], [0.66, -4.47, 19.24], [11.38, -3.87, 19.23], [8.46, -3.32, 19.23], [5.54, -2.82, 19.24], [2.61, -2.29, 19.24], [-0.32, -1.69, 19.24], [10.4, -8.82, 19.23], [7.48, -8.29, 19.24], [4.56, -7.79, 19.24], [1.64, -7.24, 19.24], [0.99, -1.56, 2.22], [0.08, -6.72, 2.22], [12.81, -4.16, 2.21], [3.72, -1.54, 2.18], [2.81, -6.69, 2.19], [1.89, -4.12, 2.21], [6.44, -1.56, 2.14], [5.54, -6.7, 2.16], [4.63, -4.12, 2.16], [9.16, -1.59, 2.16], [8.25, -6.72, 2.15], [7.35, -4.14, 2.14], [11.9, -1.6, 2.2], [10.98, -6.74, 2.18], [10.07, -4.17, 2.17], [0.07, -2.84, 4.42], [12.8, -0.27, 4.42], [11.9, -5.42, 4.42], [2.82, -2.84, 4.42], [1.91, -0.27, 4.42], [0.99, -5.41, 4.42], [5.52, -2.83, 4.41], [4.63, -0.26, 4.41], [3.73, -5.41, 4.41], [8.25, -2.85, 4.39], [7.34, -0.28, 4.4], [6.43, -5.41, 4.4], [10.98, -2.86, 4.4], [10.07, -0.29, 4.4], [9.15, -5.43, 4.4], [12.8, -4.11, 6.62], [11.9, -1.54, 6.63], [10.98, -6.69, 6.64], [1.9, -4.1, 6.63], [0.99, -1.54, 6.64], [0.11, -6.71, 6.65], [4.61, -4.13, 6.68], [3.69, -1.52, 6.68], [2.81, -6.67, 6.64], [7.33, -4.13, 6.66], [6.42, -1.56, 6.66], [5.52, -6.69, 6.66], [10.07, -4.13, 6.64], [9.16, -1.56, 6.64], [8.24, -6.71, 6.65], [11.94, -5.41, 8.84], [11.0, -2.85, 8.84], [10.09, -8.01, 8.86], [0.97, -5.31, 8.79], [0.09, -2.73, 8.83], [12.84, -7.94, 8.86], [3.64, -5.44, 8.94], [2.8, -2.76, 8.89], [6.41, -5.41, 8.91], [5.5, -2.84, 8.93], [4.64, -7.95, 8.9], [9.16, -5.44, 8.86], [8.24, -2.86, 8.87], [7.34, -8.0, 8.89], [11.04, -6.74, 11.03], [10.08, -4.22, 11.02], [9.17, -1.66, 11.05], [12.84, -4.12, 11.07], [11.89, -1.59, 11.08], [1.14, -6.4, 11.07], [1.87, -3.88, 11.1], [0.92, -1.34, 11.08], [5.5, -6.71, 11.12], [4.56, -4.1, 11.12], [3.6, -1.34, 11.09], [8.26, -6.82, 11.08], [7.36, -4.21, 11.12], [6.42, -1.61, 11.13], [1.95, -7.87, 8.89]]}, "notes_on_the_results": {"doubts": ["For Cu as an interstitial, or on a site beside an interstitial Mo atom, at the interface: at its highest point along [-111] the two sides have sheared by 0.4 Å, which one defect couldn't do to a wide interface, so that barrier may depend on the cell's width."]}, "run_times": ["search for forms and paths on the learned potential PET-MAD, 41 runs (127 to 189 atoms): 2 to 2,462 s each on 8 vCPUs (AMD EPYC, Intel Xeon).", "search for forms and paths on the learned potential PET-MAD, 2 runs (187 to 189 atoms): 4,743 to 6,871 s each on 16 vCPUs (AMD EPYC).", "force constants on the learned potential PET-MAD, from which DFT's optimiser starts, 36 runs (187 to 189 atoms): 42 to 397 s each on 8 vCPUs (AMD EPYC, Intel Xeon).", "r²SCAN relaxations of forms, paths and saddles in the DFT code, 42 runs (187 to 189 atoms): 20 to 242 s each on one H100.", "r²SCAN single point, with a search for lower electronic states, in the DFT code, 36 runs (127 to 189 atoms): 36 to 98 s each on one H100.", "PBEsol stresses of the perfect crystal, for its lattice, in the DFT code (1 atoms): 5 s on 16 vCPUs (AMD EPYC).", "PBEsol single point, with a search for lower electronic states, in the DFT code, 15 runs (127 to 189 atoms): 29 to 45 s each on one H100.", "RPBE stresses of the perfect crystal, for its lattice, in the DFT code (1 atoms): 4 s on 16 vCPUs (AMD EPYC).", "RPBE single point, with a search for lower electronic states, in the DFT code, 15 runs (127 to 189 atoms): 16 to 41 s each on one H100.", "r²SCAN single point, with a search for lower electronic states, in the DFT code (188 atoms): 62 s on one H200.", "PBEsol single point, with a search for lower electronic states, in the DFT code (188 atoms): 27 s on one H200.", "RPBE single point, with a search for lower electronic states, in the DFT code (188 atoms): 40 s on one H200.", "r²SCAN relaxations of forms, paths and saddles in the DFT code, 28 runs (127 to 129 atoms): 35 to 7,001 s each on 8 vCPUs (AMD EPYC, AMD EPYC 9755).", "PBEsol single point, with a search for lower electronic states, in the DFT code, 2 runs (128 atoms): 217 to 271 s each on 16 vCPUs (AMD EPYC).", "RPBE single point, with a search for lower electronic states, in the DFT code, 2 runs (128 atoms): 160 to 407 s each on 16 vCPUs (AMD EPYC, Intel Xeon 6975P-C).", "r²SCAN single point, with a search for lower electronic states, in the DFT code (128 atoms): 387 s on 16 vCPUs (AMD EPYC)."]}